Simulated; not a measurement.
{"fragment": "SiH3N(CH3)2", "formula": "SiC2H9N", "covered_by": "Si*, 18 in the cell, or 14.5 a nm²", "face": "tetragonal WSi₂(112)", "about": "Part of a network of reactions for the thermal atomic layer deposition of WSi2 on itself. The slab was cut from the crystal at rev-vdW-DF2's lattice (a = 3.226, c = 7.858 Å), and is 8.4 Å thick, with its lowest 57% of atoms held and Si outermost. In rev-vdW-DF2 it had the lowest surface energy of 19 endings of 9 low-index faces that aren't polar, each in its smallest cell, at chemical potentials midway between those of the film's equilibria with its two neighbouring solids. In rev-vdW-DF2's tests of this slab with Cl, CO and an adatom, a finer k-mesh than the energies' moved an energy of adsorption by up to 0.005 eV (0.3%), a wider cell (where the site was the same) by 0.04 eV (2.4%), and more held layers by 0.09 eV (5.5%), where the percentages are of those energies' mean size. Its outer atoms shift off their symmetric places, in patterns that lie within 0.02 eV a cell of one another. The film is taken to be this form of the crystal, though it may grow in another, or be amorphous.", "method": "Plane-wave PAW DFT in our DFT code. rev-vdW-DF2 made the structures and vibrations, from starts that learned potentials proposed, and r²SCAN+rVV10, optB88-vdW and RPBE are single points on those structures. optB88-vdW is close kin to rev-vdW-DF2, so their agreement shows little. RPBE has no dispersion, so it binds large fragments too weakly, to the slab and to each other. A star marks what is adsorbed. Energies are electronic, with no zero-point energy unless they say so. PET-MAD ran with D3 dispersion. The slab is W24Si60, with its lowest 48 atoms held, in a cell of 1.24 nm² by 27.5 Å, with a dipole correction. Its k-mesh is 2×2 shifted for structures and 3×3 for energies, which are extrapolated from a Gaussian smearing of 0.2 eV. Each energy had a search for lower electronic states. rev-vdW-DF2's also tested for a magnet, and the other methods have spin only where it found one. In a bond or a structure the slab's atoms are marked (s) and the layer's (l), and z is from the slab's highest atom under the layer alone. Atoms count as bonded within 1.22 times the sum of their covalent radii plus 0.1 Å, and hollows of different stacking aren't told apart. Wavenumbers are with the slab held still, so by the reduced mass the stretch of a bond to one of its atoms is too low, by up to about half where that atom is much the lighter. The layer is held still too, so the stretch of a heavy atom's bond to one of its light atoms can be several times too low. The layer serves as the surface. Its atoms stay near their places in the lowest arrangement found in which all touch the slab, and none of the slab's moves by over about 1.8 Å. Each energy is taken against that layer alone. Whatever the equation names is added to the whole layer. Whether such a layer would form, or last at a process's temperature, isn't tested here.", "the_layer_alone_in_rev-vdW-DF2": {"copies_by_their_bonds": {"Si to 1 Si": 7, "Si to 2 Si and 1 W": 6, "Si to 2 Si": 2, "Si to 1 Si and 1 W": 1, "Si to 3 Si and 1 W": 1, "Si to 3 Si": 1}, "contacts_of_bonding_length_between_copies": {"Si–Si": 27}, "it_rebuilds_the_face": "It moves atoms of the slab by up to about 1.4 Å."}, "known_errors": ["Against 9 binding energies of H, O and small molecules on Ru, Rh and Ir, derived from measurements, the mean absolute error was 0.33 eV (29% of the mean size) in rev-vdW-DF2, 0.49 (43%) in r²SCAN+rVV10, 0.33 (29%) in optB88-vdW and 0.29 (25%) in RPBE. In rev-vdW-DF2, all of them were too strong. RPBE's error is mostly that of NH₃ and two alkanes, which it binds too weakly or not at all. In rev-vdW-DF2, 7 differences between them of over 0.2 eV (0.61 on average) were 25% off, and 100% had the right sign. So rev-vdW-DF2 missed our pass mark (0.2 eV and 25%, with differences under 50% off and 85% right in sign). Trends between faces are barely tested. No measured case had a halogen, a precursor or a large ligand, or was on Mo or a compound.", "That check is of clean faces. Among spectators only two values were checked, water's binding among O on Ru and CO's barrier to burning among O on Rh (with 0.44 of a layer, against the measured 0.5), and the mean absolute error was 0.18 eV (20% of the mean size) in rev-vdW-DF2, 0.33 (37%) in r²SCAN+rVV10, 0.18 (21%) in optB88-vdW and 0.27 (30%) in RPBE. These are too few for a pass.", "A lower arrangement may exist. A fragment that is no step's reactant has seldom had such a start.", "Of 161 random states and tops on covered faces, a search twice as long from another seed found one lower by over 0.1 eV for 29 (18%), by 1.12 eV at most, and only a higher one for 25. It found one for 1 of the 2 that had none.", "In 14 random cases with no spin in the narrower cells, VASP's r²SCAN+rVV10 gave the saddles' heights over their two ends within 0.008 eV of this program's on average (1.0% of their mean size), and 0.04 eV at worst."], "search": "The learned potential PET-MAD relaxed 112 starts, and then 64 changes to the lowest. The starts brought the free molecule down onto the layer, so a lower form may lie behind a barrier. Another learned potential relaxed the lowest again, with more starts. DFT relaxed 4 of the proposed structures.", "reaction": "SiH3N(CH3)2(g) → SiH3N(CH3)2*", "its_energy_eV": {"covered": {"rev-vdW-DF2": -1.15, "r²SCAN+rVV10": -1.27, "optB88-vdW": -1.22, "RPBE": -0.11, "range": "1.16 eV, 124% of their mean size (0.12 eV without RPBE)", "signs": "agree"}, "clean": {"rev-vdW-DF2": -1.31, "r²SCAN+rVV10": -1.43, "optB88-vdW": -1.33, "RPBE": -0.24}}, "rise_from_the_clean_face_eV": {"rev-vdW-DF2": 0.17, "r²SCAN+rVV10": 0.16, "optB88-vdW": 0.12, "RPBE": 0.13, "range": "0.05 eV, 34% of their mean size (0.05 eV without RPBE)", "signs": "agree"}, "in_rev-vdW-DF2": {"bonded": "N to 1 Si", "bonded_on_the_clean_face": "N to 1 Si", "bonds_to_the_slab_Å": {"N5–Si(l)": [2.02]}, "own_bonds_Å": {"C1–N5": 1.5, "N5–C6": 1.5, "N5–Si10": 1.83, "Si10–H11": 1.48, "Si10–H12": 1.48, "Si10–H13": 1.5}, "bader_charge_e": -0.04, "bader_charges_e": {"C1": 0.26, "N5": -1.5, "C6": 0.25, "Si10": 2.69}, "work_function_eV": {"the_layer_alone": 4.77, "with_it": 3.58}, "wavenumbers_cm-1": "63 70 92 131 199 216 233 259 265 293 333 422 603 644 670 839 871 887 915 995 1079 1097 1152 1207 1381 1407 1424 1432 1442 1451 2144 2194 2222 2924 2926 2998 3001 3012 3015", "structure_Å": "C1 0.00 0.00 5.12; H2 -0.95 0.48 4.85; H3 -0.06 -1.07 4.88; H4 0.20 0.12 6.20; N5 1.11 0.62 4.33; C6 2.40 -0.04 4.70; H7 2.58 0.08 5.78; H8 2.34 -1.11 4.45; H9 3.23 0.42 4.14; Si10 1.22 2.41 4.69; H11 2.43 2.88 3.97; H12 -0.06 3.03 4.29; H13 1.42 2.47 6.18; Si(l) 0.71 0.32 2.37"}, "run_times": ["a search for a fragment's layers with the learned potential PET-MAD (113 atoms): 3,032 s on 16 vCPUs (AMD EPYC).", "anneals by molecular dynamics, and relaxations with a learned potential, and not DFT (102 atoms): 103 s on one shared H100.", "relaxations with a learned potential, and not DFT, 2 runs (102 to 115 atoms): 2 to 11 s each on one shared H100.", "rev-vdW-DF2 relaxation of a slab in our DFT code, 9 runs (102 to 115 atoms): 54 to 449 s each on 16 vCPUs (AMD EPYC, Intel Xeon).", "rev-vdW-DF2 single point on a slab in our DFT code, with a search for lower electronic states, 4 runs (102 to 115 atoms): 28 to 286 s each on 16 vCPUs (AMD EPYC).", "a search for a fragment's poses with the learned potential PET-MAD (115 atoms): 1,182 s on 16 vCPUs (Intel Xeon).", "r²SCAN+rVV10 single point on a slab in our DFT code, with a search for lower electronic states, 2 runs (102 to 115 atoms): 133 to 154 s each on 16 vCPUs (AMD EPYC).", "optB88-vdW single point on a slab in our DFT code, with a search for lower electronic states, 2 runs (102 to 115 atoms): 45 to 105 s each on 16 vCPUs (AMD EPYC, Intel Xeon).", "RPBE single point on a slab in our DFT code, with a search for lower electronic states, 2 runs (102 to 115 atoms): 34 to 51 s each on 16 vCPUs (AMD EPYC).", "rev-vdW-DF2 force constants of an adsorbate by finite differences in our DFT code, 3 runs (115 atoms): 318 to 1,085 s each on 16 vCPUs (AMD EPYC, Intel Xeon)."]}